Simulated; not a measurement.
{"formula": "Sr3GaRhO6", "space_group": "R-3c", "property": "surface energy and band edges", "of": {"face": "(1 0 -1 1)", "termination": "half a plane of Rh, with O at 0.17 Å beneath it as cut"}, "method": {"name": "r²SCAN on a slab, with HSE06 for the band edges that are marked so", "program": "dft", "known_error": "In our tests on ten faces, ionisation energies were on average 0.4 eV off in HSE06 and 0.8 in r²SCAN, and up to 1.1 and 1.7 too low (MgO), and seven faces' affinities 0.3 and 0.4 eV off on average, and up to 0.9 and 1.2; the surface energy is untested."}, "notes": ["The band edges are the crystal's own, and leave out the face's states in the gap.", "The cut leaves half of one plane on each side, and a face that ends in a whole plane can have very different values.", "The cut breaks 18.2 Sr–O (2.47 to 2.74 Å), 6.8 Rh–O (2.04 Å) and 4.5 Ga–O (2.07 Å) bonds per nm², for the two new faces together.", "The slab is bare and stoichiometric. A learned potential (PET-OMat) chose its cut and starting positions, from which r²SCAN relaxed it, with its middle held. A reconstruction may have been missed.", "The remaining notes are on the crystal's structure and ground state.", "In our tests on compounds of Rh, Ir, Pd, Pt or Au with oxygen or a halogen, the gap in r²SCAN was typically 30 to 50% narrower than HSE06's, which may itself be too wide."], "caution": "Some of these results are doubtful; see the notes after them.", "structure": {"cell": {"a": 9.548, "c": 11.073}, "sites": [["Sr", "18e", 0.3707, 0, 0.25], ["Ga", "6a", 0, 0, 0.25], ["Rh", "6b", 0, 0, 0], ["O", "36f", 0.0196, 0.1681, 0.3765]], "relaxed_in": "r²SCAN", "starting_structure": "a guess, made by putting other elements into another crystal's structure, and relaxing or resizing it with learned potentials", "slab": {"atoms": 132, "thickness_A": 19.9, "surface_cell": {"a": 9.21, "b": 9.55, "gamma": 90.0}}}, "values": {"surface_energy_J_per_m2": 1.47, "ionisation_energy_eV": 4.35, "electron_affinity_eV": 1.61, "ionisation_energy_hse06_eV": 4.58, "electron_affinity_hse06_eV": 0.66, "gap_at_face_eV": 0.26, "empty_surface_states_below_conduction_bottom_eV": 2.48, "tensile_surface_stress_averaged_over_directions_N_per_m": -0.5, "outer_atoms_move_out_from_slab_middle_A": {"Rh": -0.08}}, "ground_state": {"method": "r²SCAN", "program": "dft", "energy_above_hull_meV_per_atom": 0, "magnetic_order": "none"}, "notes_on_the_results": {"notes": ["HSE06 changes the step in potential across the face by 0.7 eV, far more than usual, so its band edges are less sure.", "The surface stress isn't converged with thickness: a thinner slab gives -0.2 N/m.", "Another cut of this face, which the learned potential puts about as low or lower, wasn't calculated to the end or failed a check."]}, "run_times": {"this_property": ["The learned potential PET-OMat, first guess at the structure, which DFT may not use (22 atoms): 11 s on 4 vCPUs (Intel Xeon).", "The learned potential PET-OMat, screening and relaxations of candidate slabs, 4 runs: from 89 s (at most 128 atoms, 1 face) to 6.1 min (at most 128 atoms, 12 faces) on 16 vCPUs (AMD EPYC), summing to 14 min.", "r²SCAN relaxation in a fixed cell, 8 runs (cell with vacuum): from 31 s (66 atoms, 6 k-points, 6 steps) to 8.2 min (132 atoms, 16 k-points, 7 steps) on 16 vCPUs (Intel Xeon), summing to 25 min.", "r²SCAN single point, 16 runs: from 9 s (66 atoms, 4 k-points, cell with vacuum) to 11 min (66 atoms, 81 k-points, cell with vacuum) on 16 vCPUs, summing to 46 min.", "r²SCAN single point, 3 runs (22 atoms): from 17 s (4×4×4 k-mesh) to 30 s (72 k-points) on 4 vCPUs (Intel Xeon), summing to 75 s.", "r²SCAN single point with band energies, 3 runs (cell with vacuum): from 90 s (110 atoms, 12 k-points, bands at 17 k-points) to 9.9 min (110 atoms, 54 k-points, bands at 17 k-points) on 16 vCPUs, summing to 17 min.", "r²SCAN single point with band energies (22 atoms, 32 k-points, bands at 1 k-point): 14 s on 4 vCPUs (Intel Xeon).", "HSE06 single point with band energies (22 atoms, 32 k-points, bands at 1 k-point): 32 s on 16 vCPUs (AMD EPYC).", "HSE06 single point, 3 runs (cell with vacuum): from 2.4 min (66 atoms, 4 k-points) to 20 min (88 atoms, 9 k-points) on 16 vCPUs, summing to 29 min.", "Together these used 35 vCPU-hours.", "These runs were for 5 cuts of its faces together."]}}